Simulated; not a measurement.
{"formula": "K11LiMn4O16", "space_group": "I-42m", "property": "Bader charges", "method": {"name": "r²SCAN+U (U = 1.7 eV on Mn), with Bader's analysis of the density", "program": "our DFT code", "known_error": "In our tests on over 100 crystals, our DFT code's and VASP's mean charges of an element differed by 0.01 e in the median, and by about 0.3 e at most, in perchlorates, where our DFT code's match a calculation with all the electrons."}, "notes": ["Sites are numbered by element in the order of the structure's list, and are given only where an element's atoms differ by 0.05 e or more.", "A Bader charge is not an oxidation state: in a salt it's usually smaller, and in an alloy it also counts how the atoms share the space.", "Our own script averages the atoms' charges, and gives any maximum of the density on a bond between two like atoms of a non-metal or metalloid to those atoms.", "The remaining notes are on the crystal's structure and ground state.", "In our tests on oxides, the gap in r²SCAN with a U missed measured ones by 0.5 eV on average, and was about as often too wide as too narrow.", "r²SCAN+U can choose the wrong magnetic order, or give one to a crystal that really has none."], "caution": "The crystal's structure or ground state is in some doubt; see the notes after the results.", "values": {"mean_charges_e": {"K": 0.85, "Li": 0.9, "Mn": 1.93, "O": -1.13}, "charges_of_unlike_sites_e": {"O1": -1.17, "O2": -1.12, "O3": -1.11}, "mean_basin_volumes_Å3": {"K": 19.6, "Li": 2.9, "Mn": 7.8, "O": 17.7}}, "structure": {"cell": {"a": 7.876, "c": 17.187}, "sites": [["K", "2a", 0, 0, 0], ["K", "4c", 0, 0.5, 0], ["K", "4d", 0, 0.5, 0.25], ["K", "4e", 0, 0, 0.2123], ["K", "8i", 0.197, 0.197, 0.3776], ["Li", "2b", 0, 0, 0.5], ["Mn", "8i", 0.2415, 0.2415, 0.1254], ["O", "8i", 0.1428, 0.1428, 0.5612], ["O", "8i", 0.21, 0.21, 0.7189], ["O", "16j", 0.0315, 0.2769, 0.1129]], "relaxed_in": "r²SCAN+U (U = 1.7 eV on Mn)", "starting_structure": "a measured one from the Crystallography Open Database"}, "ground_state": {"method": "r²SCAN+U", "program": "our DFT code", "energy_above_hull_meV_per_atom": 7, "magnetic_order": "antiferromagnetic", "kind_of_order_is_decided_in_this_method": false}, "notes_on_the_results": {"notes": ["The remaining notes are on the crystal's structure and ground state.", "The magnetic order is undecided, since the lowest states are too close to rank with confidence.", "The gap depends on the order: in r²SCAN+U and on the same k-points, another state, with a net moment of 4.0 μB per formula unit, has a gap that is 0.13 eV narrower."]}, "run_times": {"this_property": ["Our DFT code, r²SCAN+U single point with Bader charges (32 atoms, 75 k-points, spin-polarised): 2.0 min on 16 vCPUs (AMD EPYC)."]}}